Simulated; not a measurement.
{"formula": "Sr3SiO", "space_group": "Pnma", "property": "self-trapping of a carrier as a small polaron", "of": {"carrier": "hole"}, "method": {"name": "r²SCAN+rVV10 supercell at one k-point, searched from several distortions in PBEsol, with the carrier's self-interaction avoided by taking its energy from an orbital of the distorted, neutral cell and its forces from a run with a twentieth of it", "program": "VASP 6.6.1, with our DFT code for the permittivities", "known_error": "In 34 cases in oxides and halides, of which only three were free holes, it agreed with measurement on whether a carrier traps itself."}, "notes": ["A starting distortion around a single atom was calculated for Si, Sr and O."], "caution": "The crystal's structure or ground state is in some doubt; see the notes after the results.", "structure": {"cell": {"a": 7.099, "b": 10.046, "c": 7.103}, "sites": [["Sr", "4c", 0.0069, 0.25, 0.0559], ["Sr", "8d", 0.2237, 0.0289, 0.7234], ["Si", "4c", 0.4811, 0.25, -0.0042], ["O", "4a", 0, 0, 0]], "relaxed_in": "r²SCAN+rVV10", "starting_structure": "a measured one from the Crystallography Open Database"}, "values": {"trapping_energy_eV": 0.0}, "ground_state": {"method": "r²SCAN+rVV10", "program": "our DFT code", "energy_above_hull_meV_per_atom": 0, "magnetic_order": "none"}, "notes_on_the_results": {"notes": ["The supercell has 60 atoms, and its images lie 10.0 Å apart. In that cell, at one mean-value k-point, away from Γ, VASP relaxed four starting distortions with PBEsol, in which none bound the hole, and then the likeliest of them with r²SCAN+rVV10. In r²SCAN+rVV10, at that k-point, the undistorted cell's highest filled orbital is 60% on Si and 40% on Sr, counting only what lies within spheres about the atoms.", "No self-trapped hole was found. From the likeliest starting structure it spread too far to count as localised in both functionals, even when the forces that it exerts on the atoms were artificially increased. So the trapping energy is given as 0. A large polaron, wider than the cell, isn't ruled out.", "The remaining notes are on the crystal's structure and ground state.", "In r²SCAN+rVV10, a gap as narrow as this crystal's is often half the real one, or less."]}, "run_times": {"this_property": ["Our DFT code, r²SCAN single point, 2 runs (20 atoms): 13 s (24 k-points) and 24 s (72 k-points) on 4 vCPUs (AMD EPYC).", "Our DFT code, r²SCAN single point with band energies (20 atoms, 54 k-points, bands at 74 k-points): 15 s on 16 vCPUs (AMD EPYC).", "Our DFT code, r²SCAN single point with band energies (20 atoms, 54 k-points, bands at 5 k-points): 17 s on 4 vCPUs (AMD EPYC).", "Our DFT code, r²SCAN DFPT permittivity and Born charges with their ground state (20 atoms, 3×3×3 k-mesh): 3.2 min on 16 vCPUs (AMD EPYC).", "Our DFT code, r²SCAN DFPT Γ-point phonons with their ground state (20 atoms, 3×3×3 k-mesh): 28 min on 16 vCPUs (AMD EPYC)."]}}